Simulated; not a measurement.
{"formula": "MoSi2", "space_group": "P6_222", "property": "a dopant's or impurity's charge states, levels and formation energy", "of": {"defect": "interstitial Ta"}, "series": ["Guests between the atoms in MoSi2 (P6_222)", "Ta between the atoms in different crystals"], "results": {"r²SCAN": {"method": {"name": "r²SCAN supercell at one k-point, searched from several starting structures in PBEsol, with more supplied afterwards, corrected for its size, and set against HSE06's band edges, with the energies of the states that are stable or nearly so from a larger supercell of 162 atoms at four k-points", "program": "VASP 6.6.1 for the supercells and the alignment of the band edges, and our DFT code for the host's permittivities, gap in HSE06 and competing phases, with our own scripts for the search, the relaxations and the size correction", "known_error": "As it's run here, against 10 measured levels of interstitials (all in Si or Ge), this method was 0.08 eV off on average, or 7% of the gap (18% at worst), where guessing mid-gap is 27% off. Any that it didn't find in the gap (2) count as at its edge. That passed our mark. As it's run here, against 33 measured levels of 4d and 5d metals on a site (21 in Si or Ge), this method was 0.18 eV off on average, or 14% of the gap (35% at worst), and mostly too high, where guessing mid-gap is 26% off. Any that it didn't find in the gap (5) count as at its edge. That passed our mark. For impurities of all sorts it missed our pass mark in Ge, since it lacked over a fifth of the levels and it often mistook the change from one guest to another: 29 levels were 24% of the gap off on average, and mostly too high. The tests of the method as it's run here weren't blind: the calculation, and our rules for which values count, were refined after results on those cases had been seen, though nothing was fitted to them. Formation energies were checked only for 8 interstitial 3d metals in Si, and were 0.43 eV (16%) from measured ones on average, and mostly too low.", "formation_energies": "They are VASP's, all lowered by 0.10 eV, which is our DFT code's difference from it on single points at a charge of −1, each with its own elements. That is because VASP's PAW files here are lighter."}, "values": {"host_band_gap_in_HSE06_eV": 0.54, "stable_charges": [1, -1], "further_charges_may_be_stable": true, "transition_levels": [{"charges": "+1/-1", "above_valence_band_eV": 0.21, "below_conduction_band_eV": 0.33}], "formation_energy_with_fermi_level_at_valence_band_top_eV": {"+3": 9.39, "+1": 8.61, "-1": 9.04}, "formation_energy_with_fermi_level_in_mid_gap_eV": 8.77, "growth_for_these_energies": {"favours_the_defect": "most", "chemical_potentials_from_elements_at_0_K_eV": {"Ta": -0.81}, "in_equilibrium_with": ["solid TaMoSi from OQMD", "solid Ta₅Si₃ from the Materials Project"]}}, "bader_charges": {"method": "Bader's partition of r²SCAN's density in our DFT code, on VASP's structures and spins, in units of e. They are usually much smaller than formal charges.", "doubt": "For this defect, or for many in silicon, our DFT code warned of the partition, or left some electrons in basins without a nucleus. So all these charges may be far off.", "by_the_cell's_charge": {"+1": {"guest": 0.91, "nearest_neighbours": [{"element": "Mo", "count": 1, "mean_charge": -0.67, "in_the_perfect_crystal": 0.18}, {"element": "Si", "count": 10, "mean_charge": -0.12, "in_the_perfect_crystal": -0.09}]}, "−1": {"guest": 0.87, "nearest_neighbours": [{"element": "Mo", "count": 2, "mean_charge": 0.17, "in_the_perfect_crystal": 0.18}, {"element": "Si", "count": 11, "mean_charge": -0.17, "in_the_perfect_crystal": -0.09}]}}}, "second_code": {"method": "Our DFT code repeated the stable states in r²SCAN as single points on VASP's structures and spins, with its own PAW files and its own energies of the elements. It then searched each for a lower electronic state, with the spin free and the atoms held. The structures, the band edges, any change in a larger supercell and any hydrogen-like estimate are taken from the first calculation, so those aren't checked.", "formation_energy_from_the_elements_in_mid_gap": {"VASP_eV": 8.05, "dft_eV": 7.96, "difference_as_percent": -1.2}, "search_by_charge": {"+1": "It found no state more than 0.05 eV lower.", "−1": "It found no state more than 0.05 eV lower."}}}, "HSE06": {"method": {"name": "HSE06 supercell at one k-point, with the atoms relaxed from where r²SCAN left them after a search in PBEsol, and from the structures that were supplied afterwards, and corrected for its size, with r²SCAN's changes of energy in a larger supercell of 162 atoms at four k-points", "program": "Our DFT code, after the semilocal runs in VASP 6.6.1, with our own scripts for the search, the relaxations and the size correction", "known_error": "As it's run here, against 9 measured levels of interstitials (all in Si or Ge), this method was 0.13 eV off on average, or 12% of the gap (28% at worst), where guessing mid-gap is 26% off. Any that it didn't find in the gap (2) count as at its edge. That missed our pass mark, since it lacked over a fifth of the levels. It gave no value for 1 more. As it's run here, against 33 measured levels of 4d and 5d metals on a site (21 in Si or Ge), this method was 0.12 eV off on average, or 10% of the gap (32% at worst), and mostly too high, where guessing mid-gap is 26% off. Any that it didn't find in the gap (6) count as at its edge. That passed our mark. For impurities of all sorts it missed our pass mark in Ge, since it lacked over a fifth of the levels and it often mistook the change from one guest to another: 30 levels were 24% of the gap off on average, and mostly too high. The tests of the method as it's run here weren't blind: the calculation, and our rules for which values count, were refined after results on those cases had been seen, though nothing was fitted to them."}, "values": {"host_band_gap_eV": 0.54, "stable_charges": null, "transition_levels": [{"charges": "+1/-1", "above_valence_band_eV": null, "below_conduction_band_eV": null}]}}, "DD-RSH-CAM": {"method": {"name": "DD-RSH-CAM supercell at one k-point, with the atoms relaxed from where r²SCAN left them after a search in PBEsol, and from the structures that were supplied afterwards, and corrected for its size, with r²SCAN's changes of energy in a larger supercell of 162 atoms at four k-points", "program": "Our DFT code, after the semilocal runs in VASP 6.6.1, with our own scripts for the search, the relaxations and the size correction", "known_error": "As it's run here, against 9 measured levels of interstitials (all in Si or Ge), this method was 0.23 eV off on average, or 20% of the gap (54% at worst), and mostly too high, where guessing mid-gap is 26% off. Any that it didn't find in the gap (2) count as at its edge. That missed our pass mark, since it lacked over a fifth of the levels. It gave no value for 1 more. As it's run here, against 31 measured levels of 4d and 5d metals on a site (21 in Si or Ge), this method was 0.17 eV off on average, or 13% of the gap (32% at worst), and mostly too high, where guessing mid-gap is 25% off. Any that it didn't find in the gap (6) count as at its edge. That passed our mark. It gave no value for 2 more. For impurities of all sorts it missed our pass mark in Ge, since it lacked over a fifth of the levels and it often mistook the change from one guest to another: 30 levels were 23% of the gap off on average, and mostly too high. The tests of the method as it's run here weren't blind: the calculation, and our rules for which values count, were refined after results on those cases had been seen, though nothing was fitted to them."}, "values": {"host_band_gap_eV": 0.36, "stable_charges": null, "transition_levels": [{"charges": "+1/-1", "above_valence_band_eV": null, "below_conduction_band_eV": null}]}}}, "formation_energy_from_the_elements_in_mid_gap": {"about": "The guest comes from its element at 0 K, and any atom that it replaces returns to its own, so no compound limits their chemical potentials. The Fermi level is in the middle of HSE06's gap, and each method has its own lowest charge there. The elements have r²SCAN's structures and magnetic orders in each method, but for weak moments and moves worth under 0.05 eV, and any change that r²SCAN found in a larger supercell is added in each. Unless it's noted otherwise, the r²SCAN and rev-vdW-DF2 values are VASP's, shifted by our DFT code's difference from it on single points in r²SCAN. The HSE06 value comes from the same code and supercells as its levels, with no dispersion forces. The rev-vdW-DF2 value comes from single points in VASP on r²SCAN's structures and spins, at each charge within 0.5 eV of the lowest in r²SCAN. HSE06's and rev-vdW-DF2's formation energies haven't been checked against measurements.", "r²SCAN": {"program": "VASP, shifted towards our DFT code", "charge": -1, "energy_eV": 7.96}, "HSE06": {"no_value": "It isn't settled in this method."}, "rev-vdW-DF2": {"program": "VASP, shifted towards our DFT code", "charge": -1, "energy_eV": 7.93}, "agreement": {"on_the_sign": "they agree", "spread_eV": 0.03, "spread_as_percent_of_the_mean_size": 0}}, "explaining_quantities": {"about": "These are for the first supercell, and the charges that came out stable, except those whose energy is only an estimate. Each functional relaxes from the last one's structure, and stops once it's predicted to gain under 8 meV more (16 in r²SCAN, after its first step), so distances may be a few hundredths of an Å off its own minimum, or still the last one's. One k-point can split bonds that should be equal, by as much as 6% for a soft centre in a narrow gap, and so a splitting of that size doesn't show a real distortion. A guest's move off its site may be false too. Orbitals are Kohn–Sham ones at the supercell's one k-point, which misses the band edges, and count from that functional's own valence-band top with no correction for the cell's charge, so they aren't transition levels. The nearest atoms needn't all be bonded.", "host_band_edges_on_r²SCAN's_structure_with_the_mean_potentials_aligned": {"r²SCAN": {"valence_band_top_eV": 0.0, "conduction_band_bottom_eV": 0.16}, "HSE06": {"valence_band_top_eV": -0.21, "conduction_band_bottom_eV": 0.32}}, "host_static_permittivity_in_r²SCAN_principal_values": [47.0, 55.0, 55.0], "r²SCAN": {"moments_and_shares": "within VASP's atomic spheres", "by_charge": {"+1": {"no_atom_moved_in_this_functional": true, "nearest_atoms_Å": {"Si": [2.56, 2.58, 2.61, 2.62, 2.65, 2.65, 2.66, 2.68, 2.7, 2.75], "Mo": [2.98, 3.15]}, "largest_move_of_a_host_atom_Å": 3.02, "the_cell's_moment_μB": 0, "highest_filled_orbital": {"eV": -0.32, "percent_on_the_guest": 8}, "lowest_empty_orbital": {"eV": 0.35, "percent_on_the_guest": 2}}, "-1": {"nearest_atoms_Å": {"Si": [2.61, 2.62, 2.62, 2.63, 2.66, 2.66, 2.66, 2.7, 2.71, 2.72, 2.79], "Mo": [3.17]}, "largest_move_of_a_host_atom_Å": 3.21, "the_cell's_moment_μB": 0, "highest_filled_orbital": {"eV": -0.18, "percent_on_the_guest": 2}, "lowest_empty_orbital": {"eV": 0.34, "percent_on_the_guest": 1}}}}, "HSE06": {"moments_and_shares": "Hirshfeld's and Voronoi's, in our DFT code", "by_charge": {"+1": {"is_settled": false, "nearest_atoms_Å": {"Si": [2.55, 2.58, 2.6, 2.62, 2.65, 2.66, 2.66, 2.69, 2.69, 2.75], "Mo": [2.99, 3.14]}, "largest_move_of_a_host_atom_Å": 3.04, "the_cell's_moment_μB": 0, "highest_filled_orbital": {"eV": -0.33, "percent_on_the_guest": 7}, "lowest_empty_orbital": {"eV": 0.71, "percent_on_the_guest": 2}}, "-1": {"is_settled": false, "nearest_atoms_Å": {"Si": [2.62, 2.62, 2.62, 2.64, 2.66, 2.66, 2.66, 2.7, 2.71, 2.72, 2.81], "Mo": [3.17]}, "largest_move_of_a_host_atom_Å": 3.23, "the_cell's_moment_μB": 0, "highest_filled_orbital": {"eV": -0.23, "percent_on_the_guest": 2}, "lowest_empty_orbital": {"eV": 0.68, "percent_on_the_guest": 1}}}}, "DD-RSH-CAM": {"moments_and_shares": "Hirshfeld's and Voronoi's, in our DFT code", "by_charge": {"+1": {"is_settled": false, "nearest_atoms_Å": {"Si": [2.56, 2.58, 2.61, 2.62, 2.65, 2.66, 2.66, 2.69, 2.69, 2.75], "Mo": [2.99, 3.14]}, "largest_move_of_a_host_atom_Å": 3.04, "the_cell's_moment_μB": 0, "highest_filled_orbital": {"eV": -0.34, "percent_on_the_guest": 7}, "lowest_empty_orbital": {"eV": 0.52, "percent_on_the_guest": 2}}, "-1": {"is_settled": false, "nearest_atoms_Å": {"Si": [2.62, 2.62, 2.62, 2.64, 2.66, 2.66, 2.67, 2.7, 2.71, 2.72, 2.81], "Mo": [3.17]}, "largest_move_of_a_host_atom_Å": 3.22, "the_cell's_moment_μB": 0, "highest_filled_orbital": {"eV": -0.23, "percent_on_the_guest": 2}, "lowest_empty_orbital": {"eV": 0.5, "percent_on_the_guest": 1}}}}}, "structure": {"host": {"relaxed_in": "r²SCAN", "relaxed_by": "our DFT code", "cell": {"a": 4.584, "c": 6.577}, "sites": [["Mo", "3c", 0.5, 0, 0], ["Si", "6i", 0.1639, 0.3278, 0]], "starting_structure": "a calculated one from the Materials Project"}, "defect_in_r²SCAN": {"supercell_vectors_Å": [[0.0, -7.94, -6.577], [0.0, -7.94, 6.577], [-9.168, 0.0, -6.577]], "the_16_nearest_atoms_from_the_guest_by_charge_Å": {"+1": [["Si", 0.51, 2.45, -0.51], ["Si", -0.03, -1.41, 2.16], ["Si", 0.2, 1.13, 2.35], ["Si", -1.14, -0.71, -2.25], ["Si", 1.18, 0.65, -2.28], ["Si", 0.01, -2.65, -0.04], ["Si", -2.26, -1.39, -0.05], ["Si", 2.32, -1.34, -0.04], ["Si", -2.44, 1.12, -0.23], ["Si", 2.44, 1.26, 0.01], ["Mo", -1.14, 2.54, 1.07], ["Mo", -2.31, -0.02, 2.14], ["Mo", 1.19, -1.93, -2.2], ["Mo", -1.15, 1.95, -2.27], ["Mo", 2.36, -0.05, 2.19], ["Si", -2.28, -2.65, 2.17]], "-1": [["Si", -1.2, -0.63, -2.23], ["Si", 0.0, 1.46, 2.17], ["Si", 1.12, 0.82, -2.22], ["Si", -2.31, -1.26, -0.04], ["Si", 2.25, 1.42, 0.02], ["Si", 2.39, -1.12, -0.32], ["Si", -0.19, -2.65, -0.21], ["Si", -0.01, 2.7, -0.04], ["Si", -2.33, 1.38, -0.05], ["Si", -0.32, -1.09, 2.47], ["Si", 1.33, -2.03, 1.38], ["Mo", 1.1, -1.9, -2.28], ["Mo", 2.24, 0.07, 2.24], ["Mo", -2.38, 0.08, 2.17], ["Mo", -1.18, 2.02, -2.22], ["Si", -2.29, 2.68, 2.11]]}}}, "notes": {"on all the methods": ["Charges from +3 to −1 were calculated, in a supercell of 72 atoms whose images lie 10.3 Å apart. There, at one mean-value k-point, away from Γ, VASP relaxed 98 defect structures with PBEsol, and then, with r²SCAN, the best at each charge that the defect held. A relaxation stops, often at its first step in the second functional, once it is predicted to gain under 4 meV more in the first or 8 meV in the second (16 after its first step), and that gain is counted. One that runs out of steps may have up to 50 meV left. The size correction (after Kumagai and Oba) uses a static permittivity of 47 to 55 by axis. That permittivity may not be converged. Of the structures in PBEsol, 60 began from random places, at charges of +3, +2, +1, 0 and −1, and seven of these came to no usable end. Where PBEsol left other forms near the best there, the lowest few were relaxed in r²SCAN too. Last, six in PBEsol began from the best structure of a nearby charge. That stage, with its finds carried to nearby charges, lowered the first supercell's own state by 0.48 eV at +3, 0.24 eV at +2, 0.44 eV at +1, 0.46 eV at 0 and 0.47 eV at −1. After all that, two more structures were supplied, since other runs of ours suggested a lower state or a further stable charge. At +1 and −1 there were two that we had reached by relaxations, at this charge or others, from a starting structure with the guest in a host atom's place and that atom beside it. Each was relaxed in r²SCAN in the first supercell and, if it was sound there, in the larger one, which decides. That lowered r²SCAN's own state by 0.41 eV at +1 and 0.59 eV at −1. Each form that we had reached so was also tried in PBEsol at any nearby charge where it seemed promising, and only the best were supplied.", "But for what was supplied, only its likeliest places and some random ones were calculated, so a lower one may have been missed.", "A guest that takes a host atom's site, and leaves that atom between the others, can count as this defect too, but the search often misses such forms. The values aren't compared with those of the two as separate defects, which may cost less.", "At a charge of +1 and −1 it has in effect taken one Mo's site in the first supercell, so the atom without a site is the host's.", "Only the nearest neighbours are listed, so longer bonds may be left out.", "Every value leaves out spin–orbit coupling, which in r²SCAN hardly changes the host's gap. It is strong in the 5d shell of Ta, so any level or spin that involves that shell is less sure.", "The host was relaxed with its symmetry kept. On a coarser k-mesh that both codes took, VASP's gap with the supercell's PAW files differs from our DFT code's in HSE06 by +0.002 eV (+0.4%), and in DD-RSH-CAM by −0.005 eV (−1.4%).", "DD-RSH-CAM's share of exact exchange comes from the electronic permittivity in r²SCAN, and wasn't made self-consistent. Fitted to the screening in the random-phase approximation on r²SCAN's bands, its inverse range is 1.50 Å⁻¹.", "The search can still miss a lower structure. In 91 settled defects of a random sample, twelve further random starting structures at each charge that they held lowered the least energy at some Fermi level by over 0.1 eV in 11, in r²SCAN's first supercell. The median of those falls was 0.4 eV (17% of the gap), and the largest 1.9 eV. Counting unstable charges too, 27 of 424 states fell by over 0.1 eV. This record's values include no such further random structures.", "At a charge of +3, +2, +1, 0 and −1, the stage with random starts replaced the search's earlier state, for a gain of under 0.5 eV. That earlier state didn't go on to any larger supercell or hybrid, where it could be the lower. ", "To scale any error here, 0.1 eV is 19% of this crystal's gap in HSE06. The tests and other runs of ours that the methods' notes cite mostly used earlier builds of the programs."], "on r²SCAN": ["Aligned by the mean electrostatic potential, HSE06's valence-band top lies 0.21 eV below r²SCAN's, and its conduction-band bottom 0.16 eV above r²SCAN's, whose gap is 0.16 eV with the supercell's settings. Unless it is said below, a deep level stays put while those edges move, so its depth changes by that edge's shift.", "With r²SCAN, VASP also relaxed the states that are stable or nearly so in a larger supercell, of 162 atoms whose images lie 13.2 Å apart, and corrected them likewise. That changed their energies by −0.08 eV at +3, 0.00 eV at +2, −0.13 eV at +1, −0.28 eV at 0 and +0.07 eV at −1. In that cell they and the perfect crystal were last relaxed with four k-points in place of one, which by itself changed their energies by up to 0.10 eV. The results include those changes, while the structures are the first cell's. Any other charge takes the change of the nearest one that was repeated. Counting from the valence-band top, the first cell alone gave (+1/−1) unsettled at 0.11 eV.", "The level (+1/−1) is where those two charges cross, but the charge 0 may be stable between them, since its hole might trap itself in so polar a crystal, and no distortion that would trap it was calculated. The charge of +1 may not be stable at all, since the state at a charge of 0 may lie lower.", "At a charge of +1, it has 10 Si at 2.56 to 2.75 Å and 1 Mo at 2.98 Å, and one Mo atom has moved 3.0 Å away from it. At a charge of −1, it has 11 Si at 2.61 to 2.79 Å and 2 Mo at 3.17 Å, and 2 Mo atoms have moved 3.2 Å off their sites.", "At a charge of +3 it or the atoms near it can rearrange, but the best such structure that was found misses being stable by 0.78 eV where it comes nearest: it has 6 Si at 2.42 to 2.91 Å and 5 Mo at 2.54 to 2.82 Å, and one Si atom has moved 2.3 Å away from it.", "From its element at 0 K, whatever else that would form, it costs 0.81 eV less.", "Where Ta has a partly filled d or f shell, its levels are less sure, since r²SCAN misplaces such a shell.", "These further numbers aren't settled. A state at a charge of 0 isn't counted, since a carrier might trap itself more deeply. If it is counted, then by r²SCAN's own states, at +3, +2, +1, 0 and −1, (0/−1) lies 0.30 eV inside the valence band.", "The chemical potentials rest on energies at 0 K in r²SCAN, by our DFT code, of the elements, the host and any competing phases, each relaxed within its symmetry and searched for lower magnetic states in small cells. Those phases were picked from lists of known and predicted crystals by earlier calculations and learned potentials' estimates, so one may have been missed. Unmeasured cells that seem to be only the host with a little of the guest weren't counted.", "The potentials depend on a compound of which our lists have no measured structure. If it isn't really so stable, the defect would usually cost less."], "on HSE06": ["Our DFT code then relaxed the perfect cell and eight of the defect's structures in HSE06, on the same lattice. The perfect cell's atoms hardly moved. The valence-band top and the gap of 0.54 eV are HSE06's by our DFT code for the crystal's own cell, whose atoms were relaxed likewise, but on a k-mesh and with its symmetry kept. That hardly changed the gap.", "At each structure's end our DFT code searched for a lower electronic state, with the net spin free. The atoms were held in that search, so it can miss a state that is lower only once they have moved. For the states that count it found none more than 0.03 eV lower.", "Last, this hybrid relaxed the defect straight from each supplied structure. At +1 and −1 that gave the state that counts, whose gain on relaxing is from there.", "With r²SCAN, VASP also relaxed the states that are stable or nearly so in a larger supercell, of 162 atoms whose images lie 13.2 Å apart, and corrected them likewise. That changed their energies by −0.08 eV at +3, 0.00 eV at +2, −0.13 eV at +1, −0.28 eV at 0 and +0.07 eV at −1. In that cell they and the perfect crystal were last relaxed with four k-points in place of one, which by itself changed their energies by up to 0.10 eV. HSE06 wasn't run in that cell, and its energies at those charges are given the same changes. Any other charge takes the change of the nearest one that was repeated.", "As the Fermi level rises through the gap, the defect's charge seems to go from +1 to −1. (+1/−1) isn't settled: at a charge of 0, its hole might trap itself in so polar a crystal, and no distortion that would trap it was calculated. Whatever that state's energy, the charges +1 and −1 cross 0.22 eV above the valence-band top and 0.32 eV below the conduction-band bottom, so the acceptor level is at least that deep. The charge of +1 may not be stable at all, since the state at a charge of 0 may lie lower.", "Counting from the valence-band top, the study from r²SCAN's energies, in the same gap, has (+1/−1) unsettled at 0.21 eV.", "At a charge of +1, it has 10 Si at 2.55 to 2.75 Å and 1 Mo at 2.99 Å, and one Mo atom has moved 3.0 Å away from it. At a charge of −1, it has 11 Si at 2.62 to 2.81 Å and 2 Mo at 3.18 Å, and 2 Mo atoms have moved 3.2 Å off their sites.", "The defect's own relaxation in HSE06 gained 0.01 eV at +3, 0.01 eV at +2, 0.02 eV at +1, 0.01 eV at 0 and 0.02 eV at −1.", "Where Ta has a partly filled d or f shell, its levels are less sure, since its starting structures and spins come mostly from semilocal functionals, and a hybrid too can misplace such a shell.", "These further numbers aren't settled. By HSE06's own states, at +3, +2, +1, 0 and −1, (0/−1) lies 0.23 eV inside the valence band."], "on DD-RSH-CAM": ["Our DFT code then relaxed the perfect cell and eight of the defect's structures in DD-RSH-CAM, on the same lattice. The perfect cell's atoms hardly moved. The valence-band top and the gap of 0.36 eV are DD-RSH-CAM's by our DFT code for the crystal's own cell, whose atoms were relaxed likewise, but on a k-mesh and with its symmetry kept. That hardly changed the gap. DD-RSH-CAM's share of exact exchange falls from 100% at short range to 4% at long range, which is the inverse of the crystal's electronic permittivity, and is half way between at 0.3 Å. Where a band edge is made of d levels whose shell isn't full, DD-RSH-CAM's gap can be far too wide: by 1 to 3 eV in the monoxides from MnO to NiO (Liu et al., 2020, J. Phys.: Condens. Matter 32, 015502). In our tests it is 0.7 eV too wide in TiO₂, whose shell is empty, and in LiCoO₂, whose cobalt has no moment, it is 6.5 eV where HSE06 gives 4.2.", "At each structure's end our DFT code searched for a lower electronic state, with the net spin free. The atoms were held in that search, so it can miss a state that is lower only once they have moved. For the states that count it found none more than 0.03 eV lower.", "Last, this hybrid relaxed the defect straight from each supplied structure. At +1 and −1 that gave the state that counts, whose gain on relaxing is from there.", "With r²SCAN, VASP also relaxed the states that are stable or nearly so in a larger supercell, of 162 atoms whose images lie 13.2 Å apart, and corrected them likewise. That changed their energies by −0.08 eV at +3, 0.00 eV at +2, −0.13 eV at +1, −0.28 eV at 0 and +0.07 eV at −1. In that cell they and the perfect crystal were last relaxed with four k-points in place of one, which by itself changed their energies by up to 0.10 eV. DD-RSH-CAM wasn't run in that cell, and its energies at those charges are given the same changes. Any other charge takes the change of the nearest one that was repeated.", "As the Fermi level rises through the gap, the defect's charge seems to go from +1 to −1. (+1/−1) isn't settled: at a charge of 0, its hole might trap itself in so polar a crystal, and no distortion that would trap it was calculated. Whatever that state's energy, the charges +1 and −1 cross 0.12 eV above the valence-band top and 0.24 eV below the conduction-band bottom, so the acceptor level is at least that deep. The charge of +1 may not be stable at all, since the state at a charge of 0 may lie lower.", "Counting from the valence-band top, the study from r²SCAN's energies, in HSE06's gap of 0.5 eV, has (+1/−1) unsettled at 0.21 eV.", "At a charge of +1, it has 10 Si at 2.56 to 2.75 Å and 1 Mo at 2.99 Å, and one Mo atom has moved 3.0 Å away from it. At a charge of −1, it has 11 Si at 2.62 to 2.81 Å and 2 Mo at 3.17 Å, and 2 Mo atoms have moved 3.2 Å off their sites.", "The defect's own relaxation in DD-RSH-CAM gained 0.01 eV at +3, 0.01 eV at +2, 0.02 eV at +1, 0.01 eV at 0 and 0.01 eV at −1.", "Where Ta has a partly filled d or f shell, its levels are less sure, since its starting structures and spins come mostly from semilocal functionals, and a hybrid too can misplace such a shell.", "These further numbers aren't settled. By DD-RSH-CAM's own states, at +3, +2, +1, 0 and −1, (0/−1) lies 0.34 eV inside the valence band."]}, "run_times": ["HSE06 single point, with a search for lower states, in our DFT code (72 atoms): 204 s on 8 vCPUs (AMD EPYC).", "HSE06 relaxation, with a search for lower states, in our DFT code, 7 runs (72 to 73 atoms): 83 to 1,376 s each on 8 vCPUs (AMD EPYC, Intel Xeon).", "HSE06 band edges of the host in our DFT code, 2 runs (9 atoms): 5 to 23 s each on 16 vCPUs (AMD EPYC, Intel Xeon).", "HSE06 relaxation of the host's own cell in our DFT code (9 atoms): 14 s on 8 vCPUs (AMD EPYC).", "DD-RSH-CAM single point, with a search for lower states, in our DFT code (72 atoms): 238 s on 8 vCPUs (AMD EPYC).", "DD-RSH-CAM relaxation, with a search for lower states, in our DFT code, 7 runs (72 to 73 atoms): 83 to 999 s each on 8 vCPUs (AMD EPYC, Intel Xeon).", "DD-RSH-CAM band edges of the host in our DFT code (9 atoms): 10 s on 16 vCPUs (AMD EPYC).", "DD-RSH-CAM relaxation of the host's own cell in our DFT code (9 atoms): 30 s on 8 vCPUs (Intel Xeon).", "DD-RSH-CAM band edges of the host in our DFT code (9 atoms): 13 s on 8 vCPUs (AMD EPYC).", "HSE06 relaxation, with a search for lower states, in our DFT code, 2 runs (73 atoms): 16 s each on one H100.", "DD-RSH-CAM relaxation, with a search for lower states, in our DFT code, 2 runs (73 atoms): 22 to 25 s each on one H100.", "HSE06 single point of a reference in our DFT code (1 atoms): 13 s on 8 vCPUs (AMD EPYC).", "r²SCAN single point, with a search for lower states, in our DFT code, 3 runs (72 to 73 atoms): 38 to 165 s each on 8 vCPUs (AMD EPYC, AMD EPYC 9755).", "r²SCAN single point of a reference in our DFT code (1 atoms): 16 s on 8 vCPUs (Intel Xeon)."]}